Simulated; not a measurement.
{"title": "an adsorbed ReCl₃ taking Cl from the terrace, and leaving as ReCl₄, on Re(0001) with 6 Cl on the cell's terrace", "sort": "a metal adatom's uptake of a ligand, and its desorption", "process": "chemical etching, by neutral molecules or atoms in a vacuum, with no ions, light or solvent", "equation": "*ReCl₃ + *Cl → ReCl₄(g)", "notation": "A star marks an atom or group that is bound to the metal, and (g) one molecule in the gas. The adatom is written with every ligand that touches it, whether or not that also touches the terrace.", "surface": "Re(0001), with one Re adatom as *ReCl₃, and 6 further Cl on the terrace in each cell (5.7 per nm²). A learned potential relaxed 240 arrangements, and DFT 3 of the lowest that have just those ligands on the adatom, a further Cl near it and a whole terrace. The lowest that kept those ligands and the terrace in DFT began the search for paths. But the energies count from a form that r²SCAN+rVV10 puts about 0.57 eV lower. It came from a later check, which compared the minima that DFT had already met with any new ones that a learned potential proposed and DFT relaxed, with the further Cl at any distance. Another may be lower still.", "series": [{"series": "A metal's adatom takes a ligand from the terrace and desorbs (the element that it takes: Cl; the atoms of that element that it already has: 3; its other ligands, which are O atoms: 0; the atoms of that element on the cell's terrace: 6)", "what_changes": "the metal and its face", "here": "Re on Re(0001)"}, {"series": "A metal's adatom takes a ligand from the terrace and desorbs (the metal and its face: Re on Re(0001); the element that it takes: Cl; its other ligands, which are O atoms: 0; the atoms of that element on the cell's terrace: 6)", "what_changes": "the atoms of that element that it already has", "here": 3}, {"series": "A metal's adatom takes a ligand from the terrace and desorbs (the metal and its face: Re on Re(0001); the element that it takes: Cl; the atoms of that element that it already has: 3; its other ligands, which are O atoms: 0)", "what_changes": "the atoms of that element on the cell's terrace", "here": 6}], "method": {"slab": "The slab was cut from the bulk crystal, with 4 atomic layers. The lowest 2 are held at the bulk's places. For this record DFT relaxed all but the 32 held atoms of the slab's 74 (Re₆₅Cl₉), in a periodic cell of 11.01 by 11.01 Å at 120° (1.05 nm²) that is 22.5 Å high.", "dft": "Plane-wave PAW DFT, with a cutoff of 510 eV (around which the plane waves fade out), a 3×3 mesh of k-points centred on Γ, Gaussian smearing of 0.2 eV and a dipole correction. Each gas is one molecule in a box, at the same cutoff. Structures were converged on r²SCAN+rVV10's own forces, to 0.03 eV/Å unless a doubt says otherwise, by our optimiser, in which a learned potential only chooses the next point. Each energy is then a single point with a search for lower electronic states, magnetic ones included. The values in rev-vdW-DF2 and RPBE are such single points on r²SCAN+rVV10's structures, and not those methods' own minima or saddles. RPBE has no dispersion term, so can put a state that dispersion binds, as it does a large adsorbed molecule, far too high.", "search": "Paths were searched with the potential PET-MAD (PET-MAD-S 1.6, learned from r²SCAN without spin), with D3(BJ) added. From 8 choices of reacting atoms it relaxed 387 poses with the bonds half made, tried to climb from 15 of them to saddles, and drove the bonds from 40 other starts, and found 46 paths, repeats included. The choices were of these sorts: with Cl pulled along the terrace; with Cl pulled off the terrace. 4 of the lowest paths were then tried in DFT. Each saddle has a negative curvature in DFT, and was followed down on both sides. A lower path, or another reaction altogether, may exist. Beside those counts, a second search from 52 new starts, with another learned potential, offered DFT one further path. DFT's choice at that stage came from it. The path from those searches leaves out a move of over 1 Å on the terrace. So a learned potential tried 221 hops, turns and uptakes, in search of a whole route, with any minima that the terrace's symmetry or an exchange of like atoms relates taken as one. DFT sized 2 routes, by a few steps of relaxation at new minima, and across the proposed modes of new saddles. The record gives the best that DFT then followed, with each saddle converged and followed down on both sides. Not every saddle's vibrations were calculated, and at those without, only a few directions were tested for a second negative curvature.", "zero_point_terms": "They are harmonic, from the vibrations of 9 atoms at and around the reacting bonds, with all the others held.", "warnings": "The optimiser's points go through the program's interface for dynamics, which can warn of a trajectory's energy whenever the search jumps to an unrelated structure. A real change of electronic state at a given structure shows against its single point, and is then listed as a doubt."}, "known_errors": ["This sort of step hasn't been checked against measurements. In a related check of 14 measured bonds of H, O, Cl and I atoms to metals, r²SCAN+rVV10 overbound by a mean 12% (28% in the four with a halogen), where RPBE erred by 5%.", "In 25 such steps whose site and path were searched again, from other seeds and harder, the barrier moved by a mean 0.09 eV (16%). It fell by 0.1 to 0.2 eV in four, and rose by 0.1 to 0.5 eV in six. ", "Energies are electronic ones, extrapolated to no smearing, with no zero-point, thermal or entropy terms and no spin–orbit coupling. They hold for this slab and coverage, and the slab's size wasn't varied for this case.", "The adatom stands for one that a step edge, an ion or earlier etching has supplied, and the cost of making it isn't included. Real metals often etch through a thicker reacted layer, or as dimers and trimers, which weren't calculated."], "doubts": ["The leaving molecule has an open shell, for which semilocal DFT without spin–orbit coupling is less sure. That bears only on the energies to the gas.", "Some of these results are doubtful; see the notes after them."], "reacting_bonds": {"mechanism_searched": "The adatom binds one more Cl, which may also stay bound to the terrace. The path ends at the adsorbed ReCl₄, if that has a minimum, and the desorption is then given only as an energy.", "bonds_to_form": ["Re65–Cl69"], "bonds_free_to_break_or_stay": ["Re52–Cl69", "Re53–Cl69", "Re56–Cl69"]}, "outcome": "Two saddles were found on the path. The step's largest rise is from the surface before the step to the products apart. At the path's end the new ligand is on 1 terrace atom.", "values": [{"quantity": "barrier", "definition": "The energy of saddle 2 less that of the surface before the step. It's the path's largest rise from a minimum to a later saddle.", "eV": {"r²SCAN+rVV10": 0.64, "rev-vdW-DF2": 0.5, "RPBE": 0.43}, "agreement": "The slab's 2 methods with dispersion span 0.14 eV, or 22% of r²SCAN+rVV10's value.", "zero_point_term_to_add_eV": {"r²SCAN+rVV10": -0.02}}, {"quantity": "reverse barrier", "definition": "The energy of saddle 2 less that of the path's end. It's the largest such rise on the way back from the path's end, from a minimum that has the new bond, and before any clearly lower one that lacks it.", "eV": {"r²SCAN+rVV10": 0.52, "rev-vdW-DF2": 0.44, "RPBE": 0.38}, "agreement": "The slab's 2 methods with dispersion span 0.08 eV, or 15% of r²SCAN+rVV10's value.", "zero_point_term_to_add_eV": {"r²SCAN+rVV10": -0.02}}, {"quantity": "largest rise", "definition": "Each method's own largest rise from one state to a later one, between the reactants and the products, among the states that it calculated. In r²SCAN+rVV10 it's from the surface before the step to the products apart.", "eV": {"r²SCAN+rVV10": 5.21, "rev-vdW-DF2": 4.91, "RPBE": 2.65}, "agreement": "The slab's 2 methods with dispersion span 0.30 eV, or 6% of r²SCAN+rVV10's value.", "zero_point_term_to_add_eV": {"r²SCAN+rVV10": -0.04}}, {"quantity": "reaction energy", "definition": "The energy of the products apart less that of the surface before the step. It's negative where the step releases energy. The surface after is the lowest of 3 relaxed forms.", "eV": {"r²SCAN+rVV10": 5.21, "rev-vdW-DF2": 4.91, "RPBE": 2.65}, "agreement": "The slab's 2 methods with dispersion agree on the sign, and span 0.30 eV, or 6% of r²SCAN+rVV10's value. RPBE, without dispersion, has the same sign as r²SCAN+rVV10.", "zero_point_term_to_add_eV": {"r²SCAN+rVV10": -0.04}}, {"quantity": "reaction energy before anything leaves", "definition": "The energy of the path's end less that of the surface before the step. The path's end may not be the adsorbed product's lowest form.", "eV": {"r²SCAN+rVV10": 0.11, "rev-vdW-DF2": 0.07, "RPBE": 0.05}, "agreement": "The slab's 2 methods with dispersion agree on the sign, and span 0.04 eV, or 36% of r²SCAN+rVV10's value. RPBE, without dispersion, has the same sign as r²SCAN+rVV10.", "zero_point_term_to_add_eV": {"r²SCAN+rVV10": 0.01}}, {"quantity": "desorption energy of what leaves", "definition": "The energy of the products apart less that of the path's end. It includes the surface's relaxation afterwards, and no barrier to it was searched for. The path's end may not be the adsorbed product's lowest form.", "eV": {"r²SCAN+rVV10": 5.1, "rev-vdW-DF2": 4.84, "RPBE": 2.6}, "agreement": "The slab's 2 methods with dispersion agree on the sign, and span 0.26 eV, or 5% of r²SCAN+rVV10's value. RPBE, without dispersion, has the same sign as r²SCAN+rVV10.", "zero_point_term_to_add_eV": {"r²SCAN+rVV10": -0.05}}], "rate_constants": {"about": "log₁₀ of rates in s⁻¹ over one saddle at one site, by harmonic transition-state theory. Each takes its method's energies, and r²SCAN+rVV10's quantum vibrations of the atoms that the zero-point terms cover, with those under 50 cm⁻¹ raised to that. The spread is that of the methods with dispersion. It isn't the whole error, since tunnelling, other paths, anharmonic motion and the other atoms' entropy are left out. None is given where a barrier is too low for the theory, or from a molecule that the method binds by under 3kT. They haven't been checked against measurements, and aren't rates of growth or etching.", "tables": [{"of": "From the surface before the step over saddle 2. The products lie above this saddle, so the whole step can be far slower.", "rates": [{"celsius": 25, "log10_per_second": {"r²SCAN+rVV10": 2.3, "rev-vdW-DF2": 4.6, "RPBE": 5.7}, "spread_in_decades": 2.3}, {"celsius": 250, "log10_per_second": {"r²SCAN+rVV10": 6.9, "rev-vdW-DF2": 8.2, "RPBE": 8.9}, "spread_in_decades": 1.3}, {"celsius": 600, "log10_per_second": {"r²SCAN+rVV10": 9.4, "rev-vdW-DF2": 10.1, "RPBE": 10.5}, "spread_in_decades": 0.7}]}, {"of": "Backwards from the path's end over saddle 2.", "rates": [{"celsius": 25, "log10_per_second": {"r²SCAN+rVV10": 4.5, "rev-vdW-DF2": 6.0, "RPBE": 6.9}, "spread_in_decades": 1.5}, {"celsius": 250, "log10_per_second": {"r²SCAN+rVV10": 8.3, "rev-vdW-DF2": 9.2, "RPBE": 9.7}, "spread_in_decades": 0.9}, {"celsius": 600, "log10_per_second": {"r²SCAN+rVV10": 10.3, "rev-vdW-DF2": 10.8, "RPBE": 11.1}, "spread_in_decades": 0.5}]}]}, "notes": ["In the surface after the step the other adsorbed Cl atoms are in the lowest arrangement that was relaxed for this record, so the energies to the gas include their rearranging.", "A separate search found no form of the adsorbed product that lies more than 0.05 eV below the path's end in r²SCAN+rVV10."], "states": {"about": "All of these are r²SCAN+rVV10's, unless a key names another method. An atom's number is its place in the cell, and a bonded neighbour is any atom within about 1.3 times the sum of the covalent radii, which at a saddle can be a mere contact. Energies count from the surface before the step, with any arriving gas far away. An imaginary wavenumber is from DFT's curvature along a direction that the optimiser's model gave, so its size is a lower limit. Atoms' moments are Hirshfeld's. Where a molecule has no bound empty level, its LUMO is a state of its box. A d band's centre is taken from 10 eV below the Fermi level to 5 eV above. The dipole is the whole cell's, and is positive where its positive end is on top.", "in_order": [{"state": "the surface before the step", "is": "a minimum", "energy_eV": 0.0, "lengths_Å": {"Re65–Cl69": 4.39, "Re52–Cl69": 2.56, "Re53–Cl69": 2.44, "Re56–Cl69": 2.56}, "bonded_neighbours_Å": {"Re52": "Cl69 2.56, Cl70 2.56, 9 Re at 2.68 to 2.87", "Re53": "Cl69 2.44, 9 Re at 2.54 to 2.79", "Re56": "Cl69 2.56, Cl73 2.57, 9 Re at 2.67 to 2.87", "Re65": "Cl67 2.33, Cl66 2.33, Cl68 2.33, Re58 2.39, Re54 2.59, Re59 2.59", "Cl69": "Re53 2.44, Re56 2.56, Re52 2.56"}, "bader_charges_e": {"Re52": 0.2, "Re53": 0.2, "Re56": 0.2, "Re65": 0.81, "Cl69": -0.51}, "work_function_eV": 5.22, "d_band_centres_from_the_fermi_level_eV": {"Re52": -1.07, "Re53": -1.09, "Re56": -1.06, "Re65": -1.33}, "dipole_e_Å": 0.03}, {"state": "the path's start", "is": "a minimum", "energy_eV": 0.0, "lengths_Å": {"Re65–Cl69": 4.39, "Re52–Cl69": 2.56, "Re53–Cl69": 2.44, "Re56–Cl69": 2.56}}, {"state": "saddle 1", "is": "a saddle", "energy_eV": 0.37, "lengths_Å": {"Re65–Cl69": 4.4, "Re52–Cl69": 2.58, "Re53–Cl69": 2.43, "Re56–Cl69": 2.56}, "angles_deg": {"Re52–Cl69–Re65": 116, "Re53–Cl69–Re65": 58, "Re56–Cl69–Re65": 114}, "imaginary_wavenumber_per_cm": 112, "bonded_neighbours_Å": {"Re52": "Cl70 2.54, Cl69 2.58, 9 Re at 2.65 to 2.90", "Re53": "Cl69 2.43, 9 Re at 2.55 to 2.79", "Re56": "Cl73 2.56, Cl69 2.56, 9 Re at 2.65 to 2.89", "Re65": "Cl68 2.32, Cl67 2.33, Cl66 2.34, Re58 2.40, Re59 2.58, Re54 2.60", "Cl69": "Re53 2.43, Re56 2.56, Re52 2.58"}, "bader_charges_e": {"Re52": 0.21, "Re53": 0.21, "Re56": 0.21, "Re65": 0.8, "Cl69": -0.51}, "work_function_eV": 5.21, "dipole_e_Å": 0.03, "other_bonds_since_the_reactants": "Re51–Cl72 formed, and Re61–Cl72 parted"}, {"state": "intermediate 1", "is": "a minimum", "energy_eV": 0.34, "lengths_Å": {"Re65–Cl69": 4.38, "Re52–Cl69": 2.59, "Re53–Cl69": 2.43, "Re56–Cl69": 2.58}, "other_bonds_since_the_reactants": "Re51–Cl72 formed, and Re61–Cl72 parted"}, {"state": "saddle 2", "is": "a saddle", "energy_eV": 0.64, "lengths_Å": {"Re65–Cl69": 3.31, "Re52–Cl69": 3.61, "Re53–Cl69": 2.39, "Re56–Cl69": 3.49}, "angles_deg": {"Re52–Cl69–Re65": 121, "Re53–Cl69–Re65": 78, "Re56–Cl69–Re65": 120}, "imaginary_wavenumber_per_cm": 63, "bonded_neighbours_Å": {"Re52": "Cl70 2.53, 9 Re at 2.55 to 2.79", "Re53": "Cl69 2.39, 9 Re at 2.65 to 2.83", "Re56": "Cl73 2.55, 9 Re at 2.57 to 2.79", "Re65": "Cl67 2.29, Cl68 2.32, Cl66 2.39, Re58 2.44, Re59 2.56, Re54 2.72", "Cl69": "Re53 2.39"}, "bader_charges_e": {"Re52": 0.17, "Re53": 0.26, "Re56": 0.17, "Re65": 0.87, "Cl69": -0.55}, "work_function_eV": 5.23, "dipole_e_Å": 0.02, "other_bonds_since_the_reactants": "Re51–Cl72 formed, and Re61–Cl72 parted"}, {"state": "the path's end", "is": "a minimum", "energy_eV": 0.11, "lengths_Å": {"Re65–Cl69": 2.39, "Re52–Cl69": 3.85, "Re53–Cl69": 2.5, "Re56–Cl69": 3.73}, "bonded_neighbours_Å": {"Re52": "Cl70 2.53, 9 Re at 2.57 to 2.79", "Re53": "Cl69 2.50, 10 Re at 2.67 to 3.21", "Re56": "Cl73 2.54, 9 Re at 2.57 to 2.79", "Re65": "Cl67 2.28, Cl68 2.36, Cl66 2.38, Cl69 2.39, Re58 2.42, Re54 2.87, Re53 3.21, Re59 3.26", "Cl69": "Re65 2.39, Re53 2.50"}, "bader_charges_e": {"Re52": 0.15, "Re53": 0.17, "Re56": 0.16, "Re65": 1.04, "Cl69": -0.52}, "moments_muB": {"cell": 0.97, "Re52": 0.0, "Re53": 0.02, "Re56": 0.0, "Re65": 0.73, "Cl69": 0.03}, "work_function_eV": 5.04, "dipole_e_Å": 0.13, "other_bonds_since_the_reactants": "Re51–Cl72 formed, and Re59–Re65 and Re61–Cl72 parted"}, {"state": "the surface after the step", "is": "a minimum", "bonded_neighbours_Å": {"Re52": "Cl72 2.57, 9 Re at 2.63 to 2.75", "Re53": "Cl74 2.47, 9 Re at 2.60 to 2.79", "Re56": "Cl72 2.57, 9 Re at 2.60 to 2.77"}, "bader_charges_e": {"Re52": 0.1, "Re53": 0.13, "Re56": 0.12}, "work_function_eV": 4.67, "dipole_e_Å": 0.37}, {"state": "the leaving gas", "is": "a molecule of ReCl₄", "lengths_Å": {"Re65–Cl69": 2.23}, "bonded_neighbours_Å": {"Re65": "Cl68 2.23, Cl66 2.23, Cl69 2.23, Cl67 2.23", "Cl69": "Re65 2.23"}, "bader_charges_e": {"Re65": 1.7, "Cl69": -0.43}, "moments_muB": {"molecule": 3.0, "Re65": 2.19, "Cl66": 0.2, "Cl67": 0.2, "Cl68": 0.2}, "homo_lumo_gap_eV": {"r²SCAN+rVV10": 1.38}}]}, "structures": {"about": "Positions in Å of the reacting groups and the atoms that hold them, with the vacuum along +z. The minima and saddles are r²SCAN+rVV10's. The slab is periodic in its plane, so two bonded atoms may be printed a cell apart.", "the path's start": "Re52 2.69 -1.56 12.71; Re53 4.14 0.82 12.52; Re54 2.65 3.13 12.75; Re56 5.56 -1.56 12.71; Re58 5.56 3.15 12.70; Re59 4.12 5.67 12.75; Re65 4.30 3.87 14.61; Cl66 4.53 6.11 15.21; Cl67 5.42 3.22 16.54; Cl68 2.48 2.55 15.21; Cl69 4.13 -0.52 14.56", "saddle 1": "Re52 2.70 -1.56 12.69; Re53 4.14 0.83 12.51; Re54 2.66 3.14 12.75; Re56 5.56 -1.56 12.69; Re58 5.56 3.15 12.69; Re59 4.12 5.67 12.75; Re65 4.32 3.89 14.60; Cl66 4.51 6.15 15.20; Cl67 5.46 3.27 16.53; Cl68 2.51 2.57 15.21; Cl69 4.14 -0.50 14.55", "saddle 2": "Re52 2.75 -1.60 12.56; Re53 4.14 0.75 12.67; Re54 2.65 3.15 12.67; Re56 5.50 -1.59 12.57; Re58 5.60 3.16 12.60; Re59 4.13 5.62 12.84; Re65 4.41 3.81 14.63; Cl66 4.20 6.10 15.29; Cl67 6.06 3.55 16.20; Cl68 2.25 3.16 15.16; Cl69 4.27 0.53 15.05", "the path's end": "Re52 2.76 -1.58 12.57; Re53 4.14 0.76 12.68; Re54 2.62 3.16 12.66; Re56 5.51 -1.58 12.57; Re58 5.60 3.18 12.64; Re59 4.13 5.59 12.70; Re65 4.52 3.14 14.81; Cl66 4.34 5.48 15.19; Cl67 6.39 3.12 16.11; Cl68 2.17 3.16 15.06; Cl69 4.30 0.79 15.18"}, "notes_on_the_results": {"doubts": ["By saddle 1, Re61–Cl72 parted too. The equation doesn't show that, and the energies include it."]}, "run_times": ["search for an adatom's site with the learned potential PET-MAD and D3(BJ), 2 runs (74 atoms): 672 to 769 s each on 16 vCPUs (AMD EPYC).", "r²SCAN+rVV10 relaxation, with the learned potential PET-MAD choosing the steps, 14 runs (69 to 74 atoms): 127 to 1,525 s each on 16 vCPUs (AMD EPYC, AMD EPYC 9755, Intel Xeon, Intel Xeon 6975P-C).", "r²SCAN+rVV10 single point, with a search for lower electronic states, 21 runs (69 to 74 atoms): 277 to 2,341 s each on 16 vCPUs (AMD EPYC, AMD EPYC 9755, Intel Xeon, Intel Xeon 6975P-C).", "r²SCAN+rVV10 relaxations of a molecule in the DFT code, from several shapes and spins (5 atoms): 3,970 s on 8 vCPUs (Intel Xeon).", "starts for a second search with the learned potential PET-MAD and D3(BJ), 2 runs (74 atoms): 293 to 319 s each on 8 vCPUs (AMD EPYC).", "searches for saddles and their ends with a learned potential, and not DFT, 7 runs (74 atoms): 10 to 50 s each on one shared H100.", "single points on a second search's paths with the learned potential PET-MAD and D3(BJ), 2 runs (74 atoms): 60 to 63 s each on 4 vCPUs (Intel Xeon).", "search for the step's paths with the learned potential PET-MAD and D3(BJ), 2 runs (74 atoms): 1,242 to 2,556 s each on 16 vCPUs (AMD EPYC).", "r²SCAN+rVV10 search for saddles and their ends in the DFT code, with the learned potential PET-MAD choosing the steps (74 atoms): 11,265 s on 16 vCPUs (Intel Xeon).", "a run of the DFT code that needed more memory, 13 runs (74 atoms): 672 to 928 s each on 16 vCPUs (AMD EPYC 9755, Intel Xeon 6975P-C).", "r²SCAN+rVV10 relaxation, with the learned potential PET-MAD choosing the steps, 2 runs (74 atoms): 539 to 600 s each on 32 vCPUs (AMD EPYC 9755).", "relaxations with the learned potential PET-MAD and D3(BJ) (69 atoms): 470 s on 8 vCPUs (AMD EPYC).", "r²SCAN+rVV10 relaxation of a molecule in the DFT code, with the learned potential PET-MAD choosing the steps, 2 runs (5 atoms): 344 to 723 s each on 8 vCPUs (Intel Xeon).", "r²SCAN+rVV10 single point of a molecule in the DFT code, with a search for lower electronic states, 2 runs (5 atoms): 84 to 90 s each on 8 vCPUs (Intel Xeon).", "rev-vdW-DF2 single point of a molecule in the DFT code, with a search for lower electronic states (5 atoms): 93 s on 8 vCPUs (Intel Xeon).", "RPBE single point of a molecule in the DFT code, with a search for lower electronic states (5 atoms): 42 s on 8 vCPUs (Intel Xeon).", "rev-vdW-DF2 single point, with a search for lower electronic states, 2 runs (74 atoms): 447 to 607 s each on 16 vCPUs (AMD EPYC 9755, Intel Xeon 6975P-C).", "RPBE single point, with a search for lower electronic states, 2 runs (74 atoms): 392 to 522 s each on 16 vCPUs (AMD EPYC 9755, Intel Xeon 6975P-C).", "rev-vdW-DF2 single points on 3 structures in the DFT code, with a search for lower electronic states (74 atoms): 807 s on 16 vCPUs (AMD EPYC).", "RPBE single points on 3 structures in the DFT code, with a search for lower electronic states (74 atoms): 2,216 s on 16 vCPUs (Intel Xeon Platinum 8259CL).", "r²SCAN+rVV10 force constants by finite differences in the DFT code, 7 runs (69 to 74 atoms): 471 to 4,447 s each on 16 vCPUs (AMD EPYC, AMD EPYC 9755, AMD EPYC 9R45, Intel Xeon 6975P-C).", "r²SCAN+rVV10 force constants by finite differences in the DFT code (5 atoms): 452 s on 8 vCPUs (Intel Xeon).", "relaxations with a learned potential, and not DFT (74 atoms): 1 s on one shared H100.", "r²SCAN+rVV10 rough relaxation of a proposed saddle across its mode in the DFT code, with the learned potential PET-MAD choosing the steps (74 atoms): 1,186 s on 16 vCPUs (AMD EPYC 9755).", "r²SCAN+rVV10 rough relaxation of a proposed minimum in the DFT code, with the learned potential PET-MAD choosing the steps (74 atoms): 892 s on 16 vCPUs (AMD EPYC 9755).", "r²SCAN+rVV10 rough relaxation of a proposed saddle across its mode in the DFT code, with the learned potential PET-MAD choosing the steps, 6 runs (74 atoms): 440 to 689 s each on 32 vCPUs (AMD EPYC 9755, Intel Xeon 6975P-C, Intel Xeon Platinum 8488C).", "r²SCAN+rVV10 rough relaxation of a proposed minimum in the DFT code, with the learned potential PET-MAD choosing the steps, 4 runs (74 atoms): 448 to 620 s each on 32 vCPUs (AMD EPYC 9755).", "r²SCAN+rVV10 search for saddles and their ends in the DFT code, with the learned potential PET-MAD choosing the steps (74 atoms): 3,842 s on 32 vCPUs (Intel Xeon 6975P-C).", "rev-vdW-DF2 single points on 4 structures in the DFT code, with a search for lower electronic states (74 atoms): 1,551 s on 16 vCPUs (Intel Xeon 6975P-C).", "RPBE single points on 4 structures in the DFT code, with a search for lower electronic states (74 atoms): 1,731 s on 16 vCPUs (Intel Xeon 6975P-C)."]}